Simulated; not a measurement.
{"formula": "Ti2Fe2Ru2GaAl", "space_group": "P-4m2", "property": "magnetic ground state among collinear orders", "method": {"name": "r²SCAN", "program": "dft", "known_error": "On metals of V to Ni other than oxides and halides in our tests, it told rightly whether a magnet has a net moment or is an antiferromagnet in 82 of 96, made strong magnets' net moments 14% too large on average, and gave moments to 13 of 22 that have no magnetic order. Its competing phases and elements may have used any of our builds. Put on one zero, their energies agreed within 0.13 meV per atom in nine of ten, but about one magnetic run in fifty ended in another state."}, "notes": ["The moments are spins alone, and a site's is that within a sphere whose radius is about 0.4 of its atom's shortest bond.", "A label such as Ti2 counts that element's sites, in the structure's order.", "r²SCAN puts the magnetic metals Cr, Fe and Co too low in energy beside many of their compounds, so one that has been made can seem unstable, most of all where that element is among its competing phases.", "Plain r²SCAN's moments in the antiferromagnetic metals that we tested were about right where the measured ones are large, but 1 to 2 μB too high where those are about 2 μB or less. Plain r²SCAN also gives moments, small or large, to many metals that have no magnetic order."], "caution": "Some of these results are doubtful; see the notes after them.", "structure": {"cell": {"a": 4.249, "c": 5.933}, "sites": [["Ti", "1a", 0, 0, 0], ["Ti", "1c", 0.5, 0.5, 0.5], ["Fe", "2g", 0, 0.5, 0.251], ["Ru", "2g", 0, 0.5, 0.7456], ["Ga", "1b", 0.5, 0.5, 0], ["Al", "1d", 0, 0, 0.5]], "relaxed_in": "r²SCAN", "starting_structure": "a calculated one from the Open Quantum Materials Database"}, "values": {"magnetic_order": "antiferromagnetic", "kind_of_order_is_decided_in_this_method": true, "net_moment_μB_per_formula_unit": 0.0, "site_moments_μB": {"Ti2": [0.16, -0.16, 0.0], "Fe": [1.91, -1.91]}, "list_of_orders": [{"order": "the ground state's order (spins opposed in half of the Fe–Fe pairs at 4.21 Å, half at 4.22 Å, half at 4.24 Å and all at 5.92 Å)", "energy_meV_per_magnetic_atom": -47}, {"order": "spins opposed in half of the Fe–Fe pairs at 4.21 Å, half at 4.22 Å, half at 4.24 Å and none at 5.92 Å", "energy_meV_per_magnetic_atom": -24}, {"order": "spins opposed in all of the Fe–Fe pairs at 4.21 Å, none at 4.22 Å, none at 4.24 Å and all at 5.92 Å", "energy_meV_per_magnetic_atom": -8.1}, {"order": "parallel spins", "energy_meV_per_magnetic_atom": 0}]}, "ground_state": {"method": "r²SCAN", "program": "dft", "energy_above_hull_meV_per_atom": 80}, "notes_on_the_results": {"notes": ["By their coarse meshes of k-points, the list's energies can be several meV off.", "Spins are opposed in half of the Fe–Fe pairs at 4.21 Å and in half at 4.23 Å.", "This is the lowest state found from 16 collinear starts. The list's distances and energies, per Fe, are from rougher runs with fewer k-points, on the structure relaxed from parallel spins. With the two compared states relaxed and with the full k-points, this state lies 50 meV per Fe below parallel spins. The list leaves out further states, from +1.4 up."]}}